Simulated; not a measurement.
{"formula": "HgCoV2O7", "space_group": "C2", "property": "effective masses", "method": {"name": "r²SCAN+U without spin–orbit coupling or phonons, as the bare bands' conductivity masses, averaged over each edge's carriers at 300 K", "program": "The DFT code and BoltzTraP2 26.3.1"}, "notes": ["A carrier's mass is the harmonic mean over directions.", "The distance to the next band is the least at one k-point, among the states within 0.1 eV of the edge.", "Spin–orbit coupling on its heavy atoms can change the masses markedly.", "The moments are held in their order, which a real crystal may have lost at 300 K. Another order, even of nearly the same energy, can halve or double a heavy mass.", "These masses can depend strongly on the U, and with the same U two codes differed by a quarter in one of our tests. Real carriers in such a crystal may hop as small polarons, which are left out.", "The remaining notes are on the crystal's structure and ground state.", "In our tests on oxides, the gap in r²SCAN with a U missed measured ones by 0.5 eV on average, and was about as often too wide as too narrow.", "r²SCAN+U can choose the wrong magnetic order, or give one to a crystal that really has none."], "caution": "Some of these results are doubtful; see the notes after them.", "structure": {"cell": {"a": 7.109, "b": 8.608, "c": 4.898, "beta": 103.93}, "sites": [["Hg", "2a", 0, 0, 0], ["Co", "2a", 0, 0.389, 0], ["V", "4c", 0.2147, 0.7248, 0.4111], ["O", "2b", 0, 0.7909, 0.5], ["O", "4c", 0.112, 0.2084, 0.2808], ["O", "4c", 0.172, 0.5559, 0.2451], ["O", "4c", 0.2319, 0.3663, 0.8095]], "relaxed_in": "r²SCAN+U (U = 2.3 eV on Co and 1 eV on V)", "starting_structure": "a calculated one from the Open Quantum Materials Database"}, "values": {"electron_mass_mₑ": 1.4, "electron_masses_by_direction_mₑ": {"at 15° from [101]": 1.1, "along b": 1.2, "at 7° from [10−1]": 2.7}, "electron_density_of_states_mass_mₑ": 1.4, "effective_density_of_conduction_states_at_300_K_per_cm3": 4.1e+19, "distance_to_the_next_conduction_band_of_its_spin_eV": 0.23, "hole_mass_mₑ": 4.7, "hole_masses_by_direction_mₑ": {"at 2° from the normal to the ab plane": 3.9, "along b": 3.9, "at 2° from a": 8.1}, "hole_density_of_states_mass_mₑ": 3.8, "effective_density_of_valence_states_at_300_K_per_cm3": 1.9e+20, "distance_to_the_next_valence_band_of_its_spin_eV": 0.13}, "ground_state": {"method": "r²SCAN+U", "program": "dft", "energy_above_hull_meV_per_atom": 2, "magnetic_order": "antiferromagnetic"}, "notes_on_the_results": {"notes": ["HSE06 puts a band edge in another valley, so the masses may differ from these.", "The magnetic cell is twice as large as the crystal's primitive cell. That folds the bands, so the next band can be the same one, brought from another wavevector."], "on_the_method": {"known_error": "We have no test on magnets or on bands as narrow as its holes', whose masses depend strongly on the functional and the U, and whose real carriers often hop as small polarons."}}, "run_times": {"this_property": ["r²SCAN+U single point with band energies, 5 runs (22 atoms, 144 k-points, spin-polarised): from 24 s (bands at 55 k-points) to 2.7 min (bands at 320 k-points) on 16 vCPUs, summing to 8.7 min.", "BoltzTraP2, band interpolation and Boltzmann transport (22 atoms, 10 bands, 404 irreducible k-points): 8 s on 4 vCPUs (AMD EPYC).", "Together these used 2.3 vCPU-hours."]}}